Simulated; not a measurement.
{"formula": "Ba3Pt4Bi4", "space_group": "P-1", "property": "electric field gradients and quadrupole couplings", "method": {"name": "r²SCAN+rVV10", "program": "dft", "known_error": "These runs use's own PAW data, which differ from the ground state's."}, "notes": ["Spin–orbit coupling is left out, which can move the gradients at and beside Pt and Bi. In our tests it moved some heavy elements' by next to nothing, and Bi's in Bi₂Se₃ by over half."], "caution": "Some of these results are doubtful; see the notes after them.", "structure": {"cell": {"a": 4.827, "b": 4.876, "c": 13.803, "alpha": 82.89, "beta": 80.17, "gamma": 89.9}, "sites": [["Ba", "1a", 0, 0, 0], ["Ba", "2i", 0.1552, 0.6525, 0.697], ["Pt", "2i", 0.2437, 0.3248, 0.5068], ["Pt", "2i", 0.405, 0.9301, 0.2016], ["Bi", "2i", 0.2987, 0.8518, 0.4056], ["Bi", "2i", 0.431, 0.4628, 0.1143]], "relaxed_in": "r²SCAN+rVV10", "starting_structure": "a calculated one from the Alexandria database"}, "values": {"sites": {"Ba1": {"Vzz_1e21_V_per_m2": 3.74, "asymmetry": 0.25, "isotope": "137Ba", "quadrupole_coupling_size_MHz": 21.3, "highest_NQR_line_MHz": 10.8}, "Ba2": {"Vzz_1e21_V_per_m2": 5.53, "asymmetry": 0.64, "isotope": "137Ba", "quadrupole_coupling_size_MHz": 31.6, "highest_NQR_line_MHz": 16.8}, "Pt1": {"Vzz_1e21_V_per_m2": -13.6, "asymmetry": 0.97}, "Pt2": {"Vzz_1e21_V_per_m2": 19.8, "asymmetry": 0.65}, "Bi1": {"Vzz_1e21_V_per_m2": 13.1, "asymmetry": 0.25, "Vzz_axis": "at 38° to its shortest bond (to Pt)", "isotope": "209Bi", "quadrupole_coupling_size_MHz": 134, "highest_NQR_line_MHz": 22.2}, "Bi2": {"Vzz_1e21_V_per_m2": 61.3, "asymmetry": 0.74, "Vzz_axis": "at 63° to its shortest bond (to Pt)", "isotope": "209Bi", "quadrupole_coupling_size_MHz": 626, "highest_NQR_line_MHz": 99.6}}}, "ground_state": {"method": "r²SCAN+rVV10", "program": "dft", "energy_above_hull_meV_per_atom": 31, "magnetic_order": "none"}, "notes_on_the_results": {"notes": ["The gradients are for atoms at rest. Vzz is the tensor's principal value of largest size. A coupling is the size of eQVzz/h, for the isotope's tabulated quadrupole moment Q (Stone, IAEA, INDC(NDS)-0833, 2021, and for Bi arXiv:2503.19488). A site's number counts its element's sites in the structure's order.", "By Löwdin's projections in the DFT code, Bi1's p orbital along the axis of Vzz holds 1.07 electrons, and the two across it 1.11 each on average; Bi2's p orbital along the axis of Vzz holds 0.97 electrons, and the two across it 1.27 each on average. These counts move charge from anions to cations, so they compare only between sites with like neighbours, and to about 0.03 electron. In our tests such counts followed large changes of a gradient, but not always those of about 10%.", "The gradient at Pt1 and Pt2 is what is left of large parts that cancel.", "At Ba1, Ba2, Pt1 and Pt2, a coarser mesh of k-points may change the gradient by up to a quarter, or by 0.04 × 10²¹ V/m² where it is small.", "We haven't compared a gradient at Pt1 and Pt2 with measurement, so the known error doesn't cover it.", "Where the asymmetry is near 1, Vzz's sign and axis say little."]}, "run_times": {"this_property": ["r²SCAN+rVV10 single point with electric field gradients (11 atoms, 616 k-points): 2.0 min on 16 vCPUs (Intel Xeon).", "r²SCAN+rVV10 single point with electric field gradients on a coarser k-mesh as a check (11 atoms, 300 k-points): 2.9 min on 4 vCPUs (Intel Xeon).", "r²SCAN+rVV10 single point (11 atoms, 300 k-points): 32 s on 16 vCPUs (AMD EPYC).", "Together these used 53 vCPU-minutes."]}}